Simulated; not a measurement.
{"formula": "EuAu2Al2", "space_group": "P4/nmm", "property": "altermagnetism and spin splitting", "method": {"name": "r²SCAN", "program": "dft", "known_error": "Its classing of a given order agreed with a second analysis for all 137 antiferromagnets in our tests, so it is as sure as the calculated order and structure."}, "notes": ["These values belong to the calculated collinear order, which may well not be the real one, and another order would have others.", "The values leave out spin–orbit coupling.", "The remaining notes are on the crystal's structure and ground state.", "r²SCAN puts Eu's filled 4f levels too high, which narrows the gap of a compound of divalent Eu or closes it, and its volume can be 5% too small.", "r²SCAN can choose the wrong magnetic order in a metal."], "caution": "The crystal's structure or ground state is in some doubt; see the notes after the results.", "values": {"is_altermagnet": false, "largest_spin_moment_within_a_sphere_μB": 6.82}, "structure": {"origin_choice": 2, "cell": {"a": 4.432, "c": 10.466}, "sites": [["Eu", "2c", 0.25, 0.25, 0.2488], ["Au", "2a", 0.75, 0.25, 0], ["Au", "2c", 0.25, 0.25, 0.6304], ["Al", "2b", 0.75, 0.25, 0.5], ["Al", "2c", 0.25, 0.25, 0.8721]], "relaxed_in": "r²SCAN", "starting_structure": "a calculated one from the Materials Project"}, "ground_state": {"method": "r²SCAN", "program": "dft", "energy_above_hull_meV_per_atom": 0, "magnetic_order": "antiferromagnetic"}, "notes_on_the_results": {"notes": ["In the calculated order, spins are opposed in all of the Eu–Eu pairs at 4.43 Å and in half at 6.08 Å. The real crystal's pattern can be another.", "It isn't an altermagnet, since a translation takes one spin's atoms to the other's, which makes the two spins' bands the same at every k-point. None of the orders that were searched is one.", "The remaining notes are on the crystal's structure and ground state.", "Spin–orbit coupling takes the ground state's density of states at the Fermi level from 0.64 to 0.86 per eV per atom. So large a change may come from a sharp peak, and is then unreliable."]}}